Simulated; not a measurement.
{"film": "amorphous Ge₂As₃Se₅", "guest": "Cs", "charge": "+1", "method": "Plane-wave PAW DFT in our DFT code, at Γ, in fixed periodic cells with one added atom of the guest. Many starts were proposed by a learned potential, and r²SCAN found every structure here, with a cutoff of 330 eV, coarse grids and a held total spin. Energies are single points at those structures, with a free spin and the program's search for lower electronic states, in r²SCAN, r²SCAN+rVV10 and PBEsol at 570 eV, and in HSE06 and DD-PBE0 at 510 eV. (The cutoffs are smooth, and the program's warnings quote their upper ends, 10% higher.) Another method may prefer another site, spin or path than r²SCAN's. DD-PBE0 is PBE0 with 1/ε∞ of exact exchange, here 0.14. A full shell with a wide gap was tested for a magnetic state only in r²SCAN. There is no spin–orbit coupling, and no thermal or zero-point term. A cell's highest filled and lowest empty Kohn–Sham levels are given where they lie at the guest, shifted for its images, which can put them outside the gap.", "cells": "The film is modelled by 6 periodic cells, with no surface, which were chosen from 10 for a low energy and a wide gap. First a learned NEP potential quenched them from the melt at a median rate of about 0.5 K/ps under 0.3 GPa, and the learned PET-MAD-S 1.6 annealed those. r²SCAN, in an earlier build of our DFT code, then aged each by keeping whichever of over 100 local disturbances lowered it, and r²SCAN+rVV10 relaxed it to zero stress. This record uses 2 of them.", "check_against_measurements": "This film and charge haven't been checked. In the method's main check, which it missed, singly charged ions' barriers in SiO₂ and As₂Se₃ were about a quarter too low. Six looser comparisons were from 56% too low to 31% too high, and four disputed or doubtful measurements were missed by factors of 2 to 9.", "known_errors": "Cells' barriers scatter by a median 21% of their mean. A missed chain leaves a barrier too high, and a missed site too low. Searched twice as hard from another seed, 11 barriers under 2.8 eV moved by a mean of 7% (37% at worst). Higher ones are usually too high: 11 moved by a mean of 12% (39% at worst), mostly downwards. The RPA, at r²SCAN's structures, differed from 113 full shells' barriers by a mean of 4%, and VASP's r²SCAN from 14 barriers by 1%. In cells four times as large, 9 barriers at charge +1 moved by a mean of 1.4%, and 3 other saddles weren't found again. Real films have rarer and deeper traps, and other defects, than a few small cells do.", "film_alone": {"atoms_in_a_cell": {"As": 30, "Ge": 20, "Se": 50}, "density_g_per_cm3": 4.48, "r²SCAN_permittivity_at_Γ_as_a_median_of_three_cells": {"static": 9.21, "optical": 6.99}, "gap_at_Γ_eV": {"r²SCAN": 1.32, "r²SCAN+rVV10": 1.31, "PBEsol": 1.06, "HSE06": 1.78, "DD-PBE0": 1.85}, "flaws_summed_over_these_cells": {"As with 4 bonds": 1, "Ge with 3 bonds": 2, "Ge with 2 bonds": 2, "Se with 3 bonds": 3, "Se with 1 bonds": 2}}, "definitions": "A cell's barrier is the highest top on the lowest chain of hops found that takes the guest from its lowest site to a site at least 10 Å away, and counts from the lowest site. The search, in r²SCAN, pulled the guest from the low sites in many directions, ran elastic bands between some of them, converged the saddles that mattered, and relaxed to both sides of each. The other methods were run only at the first site and r²SCAN's one or two highest tops, so they can miss their own highest. It's that atom's own barrier, with no field and no other defect. The charge is the whole cell's, and the barrier has no correction for its images. The film's strain energy is that of its atoms as they stand, with the guest taken away, over the untouched film. Its lasting change compares the last site with the first, each emptied and relaxed. Two of the film's atoms count as bonded up to 0.33 Å over their covalent radii's sum, unless both are Si, Ge, B or P and they share two or more N, O or C neighbours. A bond is listed as broken or made only if their distance also changes by over 0.5 Å, and a metal's contacts with metals, Si or Ge aren't listed.", "this_charge's_mean_energy_over_the_stablest_at_mid-gap_eV": {"r²SCAN": 0.0, "HSE06": 0.0}, "mean_barrier_eV": {"r²SCAN": 1.33, "r²SCAN+rVV10": 1.33, "PBEsol": 0.95, "HSE06": 1.26, "DD-PBE0": 1.22}, "methods_spread_percent_of_r²SCAN's": 29, "methods_agree_on_the_cells'_order": true, "rates": {"about": "log₁₀ of the rate a second of such a move, from each method's mean barrier, with an assumed prefactor of 10¹³ a second, no field, and the film and the charge unchanged. An error of 0.2 eV is 1.5 powers of ten at 400 °C.", "100 °C": {"r²SCAN": -5.0, "r²SCAN+rVV10": -5.0, "PBEsol": 0.2, "HSE06": -4.0, "DD-PBE0": -3.5, "r²SCAN's_slowest_and_fastest_cells": [-5.6, -4.3]}, "400 °C": {"r²SCAN": 3.0, "r²SCAN+rVV10": 3.0, "PBEsol": 5.9, "HSE06": 3.6, "DD-PBE0": 3.9, "r²SCAN's_slowest_and_fastest_cells": [2.7, 3.4]}}, "by_cell": {"cell 1": {"search": "71 pulls and 3 bands met 25 sites and 2 converged saddles, in 4,887 force calls, of which the last 3,849 gained little or nothing.", "barrier_eV": {"r²SCAN": 1.28, "r²SCAN+rVV10": 1.28, "PBEsol": 0.95, "HSE06": 1.26, "DD-PBE0": 1.2}, "r²SCAN": {"lowest_site": {"film's_bonds_changed": "none", "neighbours_Å": "Se 3.52, Se 3.56, Se 3.57, As 3.58, Se 3.67, Se 3.69, Se 3.70, Se 3.71, Se 3.74", "guest's_Bader_charge_e": 0.81, "cell's_moment_μB": 0, "film's_strain_energy_eV": 0.17, "atoms_within_3.6_Å_of_the_guest_xyz": "Se 2.62 -1.40 1.90; Se -2.12 2.63 -1.11; Se 3.05 1.78 -0.54; As 0.19 -0.98 -3.44"}, "highest_top": {"distance_from_the_lowest_site_Å": 2.8, "film's_bonds_changed_since_then": "none", "neighbours_Å": "Se 3.26, Se 3.26, Se 3.40, Se 3.46, Ge 3.69, Ge 4.12", "guest's_Bader_charge_e": 0.82, "cell's_moment_μB": 0, "film's_strain_energy_eV": 1.01, "atoms_within_3.6_Å_of_the_guest_xyz": "Se -0.74 -2.08 -2.39; Se 1.27 2.82 -1.04; Se -0.58 -2.36 2.37; Se -0.27 1.74 2.98"}, "hops": [{"top_eV": 1.28, "neighbours_at_the_top_Å": "Se 3.26, Se 3.26, Se 3.40, Se 3.46, Ge 3.69, Ge 4.12", "next_site_eV": 0.08, "neighbours_there_Å": "Se 3.55, As 3.57, Se 3.57, As 3.64, Se 3.66, Se 3.69, Ge 3.75, Se 3.76, Se 3.83, Se 3.90", "guest_moves_Å": 5.0, "film's_largest_move_Å": 0.7}, {"top_eV": 0.27, "top_is": "the highest point of a pull or a band, as no saddle converged", "neighbours_at_the_top_Å": "Se 3.42, As 3.45, As 3.68, Se 3.78, Se 3.85, Se 3.90, Se 3.98, Ge 4.05, As 4.10", "next_site_eV": 0.03, "neighbours_there_Å": "Se 3.38, Se 3.50, Se 3.65, Se 3.75, Se 3.86, Se 3.87, As 3.94, As 4.04, Se 4.07", "guest_moves_Å": 5.3, "film's_largest_move_Å": 0.6}, {"top_eV": 0.68, "top_is": "the highest point of a pull or a band, as no saddle converged", "neighbours_at_the_top_Å": "Se 3.31, Se 3.43, Se 3.50, Se 3.60, Se 3.63, Se 4.05, As 4.13", "next_site_eV": 0.55, "neighbours_there_Å": "Se 3.33, Se 3.39, Se 3.45, Se 3.52, As 3.58, Se 3.62, Se 3.77, Se 3.85, Ge 3.90", "guest_moves_Å": 4.8, "film's_largest_move_Å": 1.0}], "film's_bonds_changed_at_the_end": "none", "lasting_change_in_the_film_eV": 0.0}}, "cell 2": {"search": "57 pulls and 2 bands met 22 sites and 3 converged saddles, in 4,935 force calls, of which the last 3,961 gained little or nothing.", "barrier_eV": {"r²SCAN": 1.38, "r²SCAN+rVV10": 1.38, "PBEsol": 0.94, "HSE06": 1.26, "DD-PBE0": 1.25}, "r²SCAN": {"lowest_site": {"film's_bonds_changed": {"broken": {"As–Se": 1}, "made": {"As–Se": 1}}, "neighbours_Å": "Se 3.44, As 3.44, Se 3.50, Se 3.61, Se 3.63, Se 3.66, Se 3.94", "guest's_Bader_charge_e": 0.81, "cell's_moment_μB": 0, "film's_strain_energy_eV": 0.06, "atoms_within_3.6_Å_of_the_guest_xyz": "Se -2.79 1.41 -1.43; As 3.02 -1.52 -0.64; Se 0.31 1.21 3.27"}, "highest_top": {"distance_from_the_lowest_site_Å": 8.3, "film's_bonds_changed_since_then": "none", "neighbours_Å": "Se 3.29, Se 3.31, Se 3.34, Ge 3.35, Ge 3.43, Se 3.50, Ge 3.60, As 3.61, Se 3.67, Se 3.75, Se 3.77, Se 4.10", "guest's_Bader_charge_e": 0.77, "cell's_moment_μB": 0, "film's_strain_energy_eV": 0.84, "atoms_within_3.6_Å_of_the_guest_xyz": "Se -1.33 -2.58 -1.55; Se -0.02 3.31 0.14; Se -1.57 1.21 -2.69; Ge -1.62 2.25 1.88; Ge 0.88 -3.20 -0.86; Se 1.44 0.28 3.18"}, "hops": [{"top_eV": 0.86, "neighbours_at_the_top_Å": "Se 3.20, Se 3.23, Se 3.44, Se 3.45, Se 3.58, As 4.15", "next_site_eV": 0.34, "neighbours_there_Å": "Se 3.38, As 3.40, As 3.41, Se 3.43, Se 3.57, Se 3.81, Se 3.85, Se 3.90", "guest_moves_Å": 4.9, "film's_largest_move_Å": 0.6}, {"top_eV": 1.38, "neighbours_at_the_top_Å": "Se 3.29, Se 3.31, Se 3.34, Ge 3.35, Ge 3.43, Se 3.50, Ge 3.60, As 3.61, Se 3.67, Se 3.75, Se 3.77, Se 4.10", "next_site_eV": 0.48, "neighbours_there_Å": "Se 3.41, Se 3.43, Se 3.53, Se 3.61, Se 3.64, Se 3.66, Se 3.74, Se 3.77, Se 3.85", "guest_moves_Å": 6.0, "film's_largest_move_Å": 3.0}], "film's_bonds_changed_at_the_end": {"made": {"As–Ge": 1}}, "lasting_change_in_the_film_eV": -0.01}}}, "doubts": ["Some of these results are doubtful; see the notes after them."], "notes_on_the_results": {"doubts": ["At the lowest site in cell 2, the guest binds to or undoes a flaw of the cell's own (Se with 1 bonds, Se with 3 bonds), which may hold some of the charge, and may be rarer in a real film."]}, "run_times": ["further relaxations at one charge, in r²SCAN at the searches' cutoff, in our DFT code, 2 runs (101 atoms): 99 to 126 s each on one H100.", "a stretch of the search for hops, in r²SCAN at the searches' cutoff, in our DFT code, 2 runs (101 atoms): 554 to 559 s each on one H100.", "single points in r²SCAN, with the search for lower states, in our DFT code, 5 runs (100 to 101 atoms): 303 to 935 s each on 8 vCPUs (AMD EPYC 9755).", "single points in r²SCAN, then r²SCAN+rVV10, then PBEsol, with the search for lower states, in our DFT code, 4 runs (101 atoms): 401 to 665 s each on 8 vCPUs (AMD EPYC 9755).", "single points in HSE06, then DD-PBE0, with the search for lower states, in our DFT code, 4 runs (101 atoms): 46 to 51 s each on one H100.", "relaxations of the film with the guest taken out, in r²SCAN at the searches' cutoff, in our DFT code, 2 runs (100 atoms): 811 to 1,342 s each on 4 vCPUs (AMD EPYC 9755)."]}